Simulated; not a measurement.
{"formula": "ErCl3", "space_group": "C2/m", "property": "an error bar on a formation energy", "method": {"name": "BEEF-vdW's ensemble, starting from the crystal as relaxed in r²SCAN+rVV10", "program": "VASP 6.6.1", "settings": {"compare": "elements"}, "run_in": "BEEF-vdW", "as_run": ["Energies in BEEF-vdW, by VASP. Each spread is one standard deviation over its ensemble of functionals, with the structures and densities held.", "The crystal was relaxed again in BEEF-vdW, and its volume grew by 10.1%."], "by_quantity": ["formation energy: BEEF-vdW, with its ensemble's spread"], "in_general": "The crystal, its elements and competing phases are relaxed in BEEF-vdW, which has an ensemble of variants (Wellendorff et al., 2012). All variants are GGAs with the same dispersion, so their spread misses shared errors. Of our 124 nonmagnetic compounds, 65% had a measured enthalpy within one spread. BEEF-vdW's formation enthalpies averaged 0.18 eV per atom too shallow for insulators, 0.12 for carbides, nitrides and borides, and about right for intermetallics. VASP gives the energies, their parts, forces and stresses, and ASE makes the ensemble's members from the parts. Our own scripts step the structures to their minima, take differences between phases, and work out the members' spread and shares.", "caveats": ["Our PAW files hold the 4f electrons of Er in the core, as those of a trivalent ion, so its 4f moments and levels are left out unless a method treats that shell by name."]}, "notes": ["Energies in BEEF-vdW, by VASP. Each spread is one standard deviation over its ensemble of functionals, with the structures and densities held.", "It wasn't set against any competing phase."], "caution": "Some of these results are doubtful; see the notes after them.", "structure": {"cell": {"a": 6.743, "b": 11.64, "c": 6.32, "beta": 110.66}, "sites": [["Er", "4g", 0, 0.1663, 0], ["Cl", "4i", 0.2205, 0, 0.2508], ["Cl", "8j", 0.2414, 0.1779, 0.7561]], "relaxed_in": "r²SCAN+rVV10", "starting_structure": "a measured one from the Crystallography Open Database"}, "values": {"formation_energy_in_BEEF-vdW_in_eV_per_atom": "-2.452 (relaxed again to a volume 10% larger than its ground state's)", "spread_of_the_formation_energy_over_BEEF-vdW's_ensemble_in_eV_per_atom": "0.195 (relaxed again to a volume 10% larger than its ground state's)"}, "notes_on_the_results": {"notes": ["The crystal was relaxed again in BEEF-vdW, and its volume grew by 10.1%.", "Formation energy: −2.452 eV per atom, with a spread of 0.195, from hcp Er (space group P6_3/mmc) and Cl₂ molecules.", "In BEEF-vdW the crystal relaxed again to a volume 10% larger than its ground state's. So a difference from a value for the ground state's structure may be partly the structure's."], "on_the_method": {"uncertainty_of_the_calculation": {"formation energy": "0.19 eV per atom"}}}, "run_times": {"this_calculation": ["VASP, BEEF-vdW single point (8 atoms, 3×3×3 k-mesh, light settings): 20 s on 16 vCPUs (AMD EPYC).", "The learned potential PET-OMat, finite-difference Hessian to precondition DFT's relaxation, 2 runs (8 atoms): 8 s each on 4 vCPUs (AMD EPYC).", "VASP, BEEF-vdW relaxation, 2 runs (8 atoms): 3.1 min (100 k-points, 3 steps) and 3.2 min (3×3×3 k-mesh, 5 steps) on 16 vCPUs.", "VASP, BEEF-vdW single point with its error ensemble, 3 runs: from 33 s (2 atoms, 2,250 k-points) to 2.6 min (2 atoms, 1 k-point) on 16 vCPUs, summing to 4.4 min.", "Together these used 3.0 vCPU-hours."]}}